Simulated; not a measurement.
{"material": "amorphous SiO₂/largely crystalline HfO₂ with an oxide layer of 75% Yb and 25% Mg", "family": "dipole layers between amorphous silica and largely crystalline hafnia", "design": {"dopant": "Mg", "codopant": "Yb", "share": 75}, "added_cations_1e14_per_cm2": {"Mg": 1.81, "Yb": 5.44}, "method": "Learned potentials made this structure. NEP89 quenched the two films, and PET-MAD relaxed them, and then, with every mass set to 25 u, melted the middle of the stack at 5000 K, held it at 3200 K for 4.5 ps, cooled it to 1400 K in 9 ps and then to 100 K, and relaxed it. r²SCAN in VASP at 420 eV (PAW, Γ point, dipole correction) then relaxed it for up to 12 steps, towards 0.12 eV/Å. Atoms tagged 0 stayed where the potentials put them, and those tagged 2 moved as one body. A threshold shift is the vacuum step of a blank, which is the same stack with a layer of HfO₂, less this stack's. The learned potential is poor for open 4f shells, so it melted Lu in place of Yb, and only the DFT relaxation tells the two apart. There Yb is trivalent, with its 4f electrons held in the core, so their levels are left out of the gap. Our DFT code has no PAW file of Eu, Gd or Yb with 4f in the core, so VASP calculated these cells. The undoped ones are our DFT code's.", "check_against_measurements": "This method missed its check: for six elements, differences between mean shifts were 0.32 V off, where 0.25 was allowed and predicting no change gives 0.44. That supports a large change's direction, and not its size. The other quantities are unchecked. No measured shift was compared for Yb.", "limits": "There is no silicon channel, gate metal or fixed charge, and the layer was put at the interface by hand. The potentials have no explicit long-range electrostatics. PET-MAD's energies favour large dipoles more than r²SCAN's do, so it probably exaggerates differences between layers. The slab's free faces can set its gap. The melt's height is fixed by an assumed volume for each oxide, which the added thickness mostly repeats.", "note": "This is one small glass. Its step scatters from glass to glass by 0.6 to 1.2 V, depending on the layer, so only the mean of many is a prediction. A state's shares are of its weight inside VASP's PAW spheres, and another division would give other shares.", "zero_of_the_shifts": "The blank only adds HfO₂ to HfO₂, which should shift nothing, yet its vacuum step lies 0.26 ± 0.05 V from that of the stack with no layer, for an unknown cause. So the zero of these shifts is unsure by about that much, and those from the blank were mostly more negative than the measured ones.", "threshold_shift_of_all_cells_V": {"mean": -0.277, "standard_error": 0.067, "cells": 126, "mean_from_the_stack_with_no_layer": -0.003}, "r2SCAN": {"vacuum_step_hafnia_less_silica_eV": -0.828, "slab_gap_eV": 4.359, "highest_filled_state_shares": {"Si": 0.0, "O": 0.95, "Hf": 0.05, "Yb": 0.0, "Mg": 0.0}, "lowest_empty_state_shares": {"Si": 0.06, "O": 0.27, "Hf": 0.42, "Yb": 0.24, "Mg": 0.01}, "threshold_shift_V": -0.576, "largest_force_left_eV_per_angstrom": 0.212, "dopants": {"Mg": {"effective_coordination_number": 4.49, "oxygen_bond_angstrom": 2.027, "share_of_its_oxygens_on_Si": 0.11, "share_of_its_oxygens_on_Hf": 0.89}, "Yb": {"effective_coordination_number": 4.97, "oxygen_bond_angstrom": 2.181, "share_of_its_oxygens_on_Si": 0.31, "share_of_its_oxygens_on_Hf": 0.73}}, "Si_O_Si_bridges": 43, "oxygens_on_one_Si": 10, "O_O_bonds": 0}, "structure_from_the_learned_potentials": {"cell_angstrom": [10.5, 10.5, 28.0], "elements": "Si O Si O O Si Si O Si O O O O Si O Si O O O O Si O Si O O Si Si Si O O O O Si O O Si O O O Si O O O Si O Si O O O O O O O Si Si O O O O O O O Si Si Si O Si O O Si O O O Hf O O O Hf Hf O Hf O O O O O O O O O O Hf O O O Hf O O O Hf O O O O O Hf O O O Hf O Hf O Hf Hf O Hf O O O O O Hf Hf O Hf Hf O O O Hf O Hf Hf O O Hf O O O Hf O Hf Hf Yb Mg O Yb O O O O Yb O Yb O Yb O O Yb O Mg O", "tags": "0000110001101111111110100001111010101101010011010100110011100000000011001221112122121221222111111121221122212212212212111222111122122112212221111111111111111111111", "positions_angstrom": [[4.75, 7.036, 8.421], [2.42, 5.132, 5.675], [0.911, 1.338, 5.94], [9.968, 1.146, 5.171], [10.494, 2.566, 11.923], [7.302, 5.594, 9.072], [4.015, 5.354, 6.053], [6.361, 6.863, 8.631], [9.177, 10.267, 5.604], [10.326, 8.428, 9.656], [5.101, 7.02, 14.128], [8.077, 5.046, 7.774], [0.815, 5.134, 12.017], [6.489, 7.628, 13.525], [6.644, 4.341, 9.901], [10.172, 8.822, 11.254], [2.567, 4.761, 10.176], [0.971, 9.424, 11.966], [4.4, 0.792, 9.115], [2.314, 8.292, 9.39], [1.371, 4.69, 9.104], [4.184, 5.686, 7.662], [3.225, 7.898, 10.73], [8.884, 2.545, 7.886], [4.571, 6.675, 5.265], [6.017, 2.934, 6.028], [1.333, 4.062, 6.269], [3.617, 1.566, 10.352], [9.65, 7.4, 12.06], [4.564, 2.909, 10.506], [3.826, 9.037, 11.628], [9.097, 10.41, 7.244], [10.341, 4.043, 12.614], [2.568, 8.235, 5.284], [3.587, 1.078, 11.899], [8.727, 3.839, 6.913], [2.604, 6.817, 11.777], [6.78, 1.605, 9.695], [7.56, 3.459, 5.823], [8.477, 6.362, 11.657], [10.188, 4.301, 6.276], [6.52, 2.698, 12.139], [1.618, 2.688, 5.434], [0.97, 7.788, 8.637], [0.849, 6.162, 8.716], [0.473, 2.268, 10.353], [4.386, 8.223, 7.361], [5.661, 3.906, 14.457], [6.209, 0.022, 7.28], [9.981, 1.127, 9.731], [0.701, 8.116, 7.102], [10.209, 9.089, 5.084], [0.183, 3.737, 9.704], [2.424, 5.22, 11.737], [6.171, 10.5, 5.65], [0.667, 1.459, 7.54], [8.451, 6.13, 10.087], [2.021, 1.861, 10.089], [4.377, 7.084, 9.956], [5.818, 1.536, 5.189], [7.659, 10.104, 5.074], [1.819, 3.884, 7.79], [4.148, 8.184, 5.738], [5.887, 1.155, 8.39], [1.2, 8.951, 5.798], [4.926, 4.071, 5.636], [9.696, 1.158, 8.13], [5.078, 9.391, 5.149], [4.24, 5.673, 16.617], [6.205, 2.919, 10.561], [1.77, 10.483, 5.81], [5.759, 2.565, 7.599], [4.168, 9.582, 16.686], [4.241, 2.513, 22.502], [0.241, 9.517, 20.913], [6.662, 4.294, 19.29], [8.458, 1.673, 14.162], [5.249, 9.514, 18.605], [6.907, 7.763, 21.399], [9.177, 2.107, 17.478], [4.244, 6.012, 22.501], [3.098, 0.764, 22.924], [4.263, 7.67, 18.535], [5.54, 7.762, 22.871], [1.479, 7.759, 19.343], [0.243, 6.015, 20.913], [5.491, 9.516, 20.915], [6.793, 9.452, 17.263], [0.288, 4.263, 22.868], [8.017, 2.513, 21.11], [8.019, 6.014, 21.108], [2.771, 4.301, 17.483], [9.708, 7.326, 16.293], [9.378, 9.745, 17.423], [9.343, 9.438, 14.327], [5.426, 6.012, 18.796], [8.841, 4.912, 12.536], [0.967, 0.83, 19.177], [8.347, 4.264, 22.921], [0.328, 6.111, 18.792], [5.488, 2.515, 20.915], [3.099, 7.764, 22.923], [0.013, 3.98, 14.216], [1.608, 9.342, 17.308], [0.238, 2.512, 20.91], [9.493, 2.512, 22.498], [3.097, 4.264, 22.926], [1.932, 8.504, 14.834], [5.539, 4.262, 22.871], [9.495, 9.512, 22.502], [6.604, 0.706, 19.3], [9.492, 6.012, 22.498], [0.291, 0.764, 22.87], [8.171, 10.407, 13.206], [1.656, 4.264, 21.397], [2.769, 9.514, 21.111], [2.996, 0.691, 16.492], [5.491, 6.013, 20.914], [9.472, 7.653, 18.952], [6.852, 6.092, 17.216], [1.537, 4.276, 19.247], [8.349, 0.765, 22.926], [4.243, 9.514, 22.5], [6.906, 0.764, 21.4], [6.746, 7.716, 19.244], [0.321, 9.397, 18.844], [8.057, 7.941, 17.568], [4.182, 4.318, 18.903], [2.766, 2.514, 21.112], [2.77, 6.012, 21.111], [5.852, 5.605, 15.371], [5.539, 0.765, 22.872], [1.656, 0.763, 21.396], [0.268, 9.195, 15.668], [4.042, 0.657, 18.668], [8.018, 9.514, 21.117], [1.658, 7.764, 21.397], [1.146, 3.033, 16.999], [8.349, 7.761, 22.925], [0.29, 7.765, 22.869], [6.905, 4.264, 21.397], [8.137, 4.389, 15.459], [5.159, 2.359, 18.739], [0.181, 2.701, 18.736], [10.145, 2.25, 15.492], [7.723, 0.703, 17.63], [3.522, 1.036, 14.598], [7.825, 3.932, 17.554], [9.574, 4.521, 18.596], [7.479, 6.906, 14.653], [6.585, 9.227, 13.447], [0.974, 0.627, 15.526], [4.337, 2.632, 13.243], [6.481, 2.325, 17.29], [9.37, 5.911, 14.787], [8.907, 9.831, 11.496], [3.034, 7.741, 16.688], [7.018, 6.874, 12.157], [3.723, 2.55, 17.038], [2.688, 9.899, 13.093], [3.191, 4.279, 12.758], [7.43, 3.31, 13.81], [1.616, 6.01, 17.208]]}, "structure_after_r2SCAN": {"cell_angstrom": [10.5, 10.5, 28.0], "elements": "Si O Si O O Si Si O Si O O O O Si O Si O O O O Si O Si O O Si Si Si O O O O Si O O Si O O O Si O O O Si O Si O O O O O O O Si Si O O O O O O O Si Si Si O Si O O Si O O O Hf O O O Hf Hf O Hf O O O O O O O O O O Hf O O O Hf O O O Hf O O O O O Hf O O O Hf O Hf O Hf Hf O Hf O O O O O Hf Hf O Hf Hf O O O Hf O Hf Hf O O Hf O O O Hf O Hf Hf Yb Mg O Yb O O O O Yb O Yb O Yb O O Yb O Mg O", "tags": "0000110001101111111110100001111010101101010011010100110011100000000011001221112122121221222111111121221122212212212212111222111122122112212221111111111111111111111", "positions_angstrom": [[4.75, 7.036, 8.421], [2.42, 5.132, 5.675], [0.911, 1.338, 5.94], [9.968, 1.146, 5.171], [10.516, 2.642, 11.895], [7.32, 5.619, 9.058], [4.015, 5.354, 6.053], [6.361, 6.863, 8.631], [9.177, 10.267, 5.604], [10.34, 8.441, 9.66], [5.146, 7.266, 14.019], [8.077, 5.046, 7.774], [0.756, 5.254, 11.919], [6.505, 7.904, 13.389], [6.72, 4.365, 9.932], [10.187, 8.891, 11.239], [2.554, 4.797, 10.166], [0.99, 9.494, 11.932], [4.391, 0.826, 9.087], [2.32, 8.29, 9.374], [1.365, 4.71, 9.09], [4.184, 5.686, 7.662], [3.24, 7.932, 10.715], [8.884, 2.545, 7.886], [4.571, 6.675, 5.265], [6.017, 2.934, 6.028], [1.333, 4.062, 6.269], [3.617, 1.642, 10.296], [9.638, 7.466, 12.078], [4.601, 2.968, 10.45], [3.846, 9.107, 11.563], [9.097, 10.41, 7.244], [10.291, 4.149, 12.508], [2.568, 8.235, 5.284], [3.578, 1.169, 11.835], [8.727, 3.839, 6.913], [2.623, 6.865, 11.779], [6.801, 1.605, 9.671], [7.56, 3.459, 5.823], [8.452, 6.465, 11.574], [10.188, 4.301, 6.276], [6.558, 2.647, 12.092], [1.618, 2.688, 5.434], [0.97, 7.788, 8.637], [0.836, 6.17, 8.689], [0.475, 2.312, 10.32], [4.386, 8.223, 7.361], [5.654, 4.141, 14.204], [6.209, 0.022, 7.28], [9.993, 1.152, 9.729], [0.701, 8.116, 7.102], [10.209, 9.089, 5.084], [0.154, 3.775, 9.671], [2.386, 5.279, 11.718], [6.171, 10.5, 5.65], [0.667, 1.459, 7.54], [8.475, 6.242, 10.01], [2.025, 1.944, 10.024], [4.378, 7.086, 9.955], [5.818, 1.536, 5.189], [7.659, 10.104, 5.074], [1.819, 3.884, 7.79], [4.148, 8.184, 5.738], [5.887, 1.155, 8.39], [1.2, 8.951, 5.798], [4.926, 4.071, 5.636], [9.696, 1.158, 8.13], [5.078, 9.391, 5.149], [4.418, 5.84, 16.425], [6.242, 2.928, 10.525], [1.77, 10.483, 5.81], [5.759, 2.565, 7.599], [4.288, 9.739, 16.42], [4.329, 2.723, 22.157], [0.329, 9.726, 20.568], [6.762, 4.479, 18.954], [8.528, 1.877, 14.043], [5.378, 9.691, 18.297], [6.995, 7.973, 21.054], [9.303, 2.308, 17.178], [4.332, 6.222, 22.156], [3.186, 0.974, 22.579], [4.378, 7.867, 18.254], [5.628, 7.971, 22.526], [1.575, 7.959, 19.006], [0.331, 6.225, 20.568], [5.579, 9.725, 20.57], [6.921, 9.658, 16.955], [0.376, 4.473, 22.523], [8.105, 2.723, 20.765], [8.107, 6.223, 20.763], [2.907, 4.471, 17.216], [9.861, 7.47, 16.072], [9.516, 9.947, 17.1], [9.338, 9.662, 14.186], [5.504, 6.204, 18.482], [8.782, 4.976, 12.373], [1.1, 1.033, 18.838], [8.435, 4.473, 22.576], [0.432, 6.333, 18.439], [5.576, 2.724, 20.57], [3.187, 7.974, 22.578], [-0.049, 4.164, 14.112], [1.737, 9.537, 17.008], [0.326, 2.722, 20.566], [9.581, 2.722, 22.153], [3.185, 4.474, 22.581], [1.989, 8.55, 14.604], [5.627, 4.472, 22.526], [9.583, 9.722, 22.157], [6.719, 0.925, 18.964], [9.58, 6.222, 22.154], [0.379, 0.974, 22.525], [8.178, 10.641, 13.056], [1.744, 4.473, 21.052], [2.857, 9.724, 20.766], [3.108, 0.833, 16.346], [5.579, 6.222, 20.569], [9.575, 7.871, 18.641], [6.976, 6.315, 16.984], [1.64, 4.473, 18.922], [8.437, 0.975, 22.581], [4.331, 9.723, 22.155], [6.994, 0.973, 21.055], [6.846, 7.959, 18.926], [0.434, 9.6, 18.525], [8.145, 8.133, 17.275], [4.283, 4.504, 18.643], [2.854, 2.724, 20.768], [2.858, 6.222, 20.766], [5.996, 5.8, 15.148], [5.627, 0.975, 22.528], [1.744, 0.972, 21.051], [0.361, 9.34, 15.407], [4.172, 0.838, 18.356], [8.106, 9.724, 20.772], [1.746, 7.973, 21.052], [1.306, 3.148, 16.7], [8.437, 7.97, 22.58], [0.378, 7.974, 22.524], [6.993, 4.473, 21.052], [8.006, 4.775, 15.156], [5.294, 2.568, 18.412], [0.308, 2.906, 18.42], [10.319, 2.329, 15.245], [7.825, 0.92, 17.285], [3.658, 1.15, 14.471], [7.949, 4.16, 17.247], [9.722, 4.732, 18.211], [7.55, 7.293, 14.53], [6.577, 9.496, 13.23], [1.134, 0.714, 15.152], [4.374, 2.728, 13.17], [6.61, 2.554, 16.952], [9.415, 6.204, 14.504], [8.924, 9.901, 11.422], [3.178, 7.881, 16.38], [7.016, 7.027, 12.071], [3.857, 2.731, 16.795], [2.736, 10.008, 13.023], [3.07, 4.295, 12.755], [7.436, 3.475, 13.689], [1.777, 6.18, 16.907]]}, "run_times": ["melt and quench of 2 cells with the learned potential PET-MAD, 64 runs (163 atoms): 2,110 to 5,695 s each on 4 vCPUs (AMD EPYC, Intel Xeon).", "r²SCAN relaxation in VASP, 128 runs (163 atoms): 940 to 15,876 s each on 16 vCPUs (AMD EPYC, Intel Xeon).", "HSE06 single point in VASP, 4 runs (163 atoms): 1,570 to 2,206 s each on 16 vCPUs (AMD EPYC)."]}